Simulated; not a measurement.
{"formula": "BaTbNpO6", "space_group": "P-31c", "property": "refractive index and optical absorption", "method": {"name": "r²SCAN by independent particles, moved to HSE06's gap, without excitons, local fields, phonons or spin–orbit coupling", "program": "our DFT code", "known_error": "We have no test with 4f electrons held in the core, and in our tests on 54 other crystals with direct gaps over 1.2 eV, it missed the refractive index measured below the gap by 3% on average."}, "notes": ["The onsets share the error of HSE06's gap. In our three tests on gaps that end in an empty f level, HSE06 without spin–orbit coupling lay 0 to 1.1 eV above the measured optical gap.", "Coordinates of k are in the reciprocal axes of the conventional cell.", "The remaining notes are on the crystal's structure and ground state.", "Tb is calculated as trivalent, with its 4f electrons held in the core, so their moment and levels are left out. Its PAW file is pslibrary's, regenerated with an added f projector that was set by agreement with VASP.", "With spin–orbit coupling a gap in r²SCAN is usually too narrow, so it needn't be nearer the real one than the gap without.", "The ground state's values with spin–orbit coupling are our DFT code's without it, plus the changes that VASP finds in r²SCAN, since our DFT code can't add it with our PAW files that hold 4f electrons in the core."], "caution": "Some of these results are doubtful; see the notes after them.", "structure": {"cell": {"a": 5.862, "c": 10.762}, "sites": [["Ba", "2b", 0, 0, 0], ["Tb", "2c", "1/3", "2/3", 0.25], ["Np", "2d", "2/3", "1/3", 0.25], ["O", "12i", 0.0321, 0.3927, 0.6482]], "relaxed_in": "r²SCAN", "starting_structure": "a calculated one from the Alexandria database"}, "values": {"refractive_index_at_long_wavelengths": 1.96, "electronic_permittivity": 3.85, "refractive_index_at_589_nm": 2.02, "refractive_index_at_589_nm_by_polarisation": {"across c": 2.07, "along c": 1.93}, "birefringence_at_long_wavelengths": 0.125, "birefringence_at_589_nm": 0.14, "abbe_number": 20, "onset_of_direct_absorption_at_1_per_μm_eV": 3.27, "onset_above_band_gap_eV": 0.07, "onset_of_direct_absorption_at_10_per_μm_eV": 4.23, "direct_absorption_at_589_nm_per_μm": 0, "efficiency_of_an_ideal_solar_cell_0.5_μm_thick_by_direct_absorption_percent": 1.9}, "ground_state": {"method": "r²SCAN", "program": "our DFT code", "energy_above_hull_meV_per_atom": 96, "magnetic_order_without_4f_moments": "none"}, "notes_on_the_results": {"notes": ["Every transition is moved up by 1.68 eV, which makes the least direct gap 3.23 eV, as in HSE06. The band gap in HSE06 is 3.20 eV, and without phonons nothing is absorbed between the two.", "The transition across r²SCAN's least direct gap, at a point near k = (0.33, 0.33, 0.01), is forbidden or nearly so: its Kane energy 2|p|²/m is under 0.01 eV. No transition at that point up to 3.0 eV higher has a mean Kane energy of 1 eV.", "The polarisations' onsets lie close together: their spread, from where one reaches 1 per μm to where all do, is 0.05 eV.", "Up to 10 eV, the mean ε₂, smoothed by 0.1 eV, has 5 peaks, of which the lowest in energy and the most prominent are 0.29 at 3.4 eV, 3.8 at 4.7 eV, 6.0 at 7.5 eV and 5.6 at 8.8 eV.", "The shift exceeds the gap that it corrects, so the strength of the absorption near the edge is uncertain. With an empty 5f shell, the real absorption can begin far under HSE06's gap. UO₃'s begins about 1 eV under it (Wei et al., Chem. Sci. 16, 6744, 2025), and uranyl salts absorb from 2.5 eV (Skrodzki et al., Sci. Rep. 8, 11629, 2018), though our HSE06 gives UO₂F₂ a gap of 5.0 eV. If p, d or f levels of Np form a band edge, spin–orbit coupling mixes them, which can brighten a weak or forbidden transition, though not one that parity forbids. The 4f electrons of Tb are held in the core, so every transition from or to them is missing, and the real crystal can absorb light below these onsets. r²SCAN misplaces the f levels of Np, so the transitions from or to them are unreliable.", "Spin–orbit coupling, which is left out, narrows the least direct gap by an estimated 0.35 eV, and may move the onsets by as much. A solar cell's efficiency could be far from this one.", "The remaining notes are on the crystal's structure and ground state.", "Tb's filled 4f level can really lie above the anions' bands, and narrow the gap greatly. Tb is really tetravalent in oxides such as Na₂TbO₃, but is held trivalent here. By this crystal's formula, its anions need more than three electrons from each Tb, so it may really hold Tb⁴⁺, with another gap, a smaller volume and a lower energy.", "The ground state's band edges weren't searched for again with spin–orbit coupling, so its gap with that may be too wide."]}, "run_times": {"this_property": ["Our DFT code, HSE06 single point with band energies (18 atoms, 48 k-points, bands at 3 k-points): 3.0 min on 16 vCPUs (Intel Xeon).", "Our DFT code, r²SCAN single point with independent-particle optics, 2 runs (18 atoms, 75 k-points): 41 s (1 k-point for the optics, 72 empty bands) and 10 min (108 empty bands, k·p interpolation between the k-points) on 4 vCPUs (Intel Xeon).", "Together these used 93 vCPU-minutes."]}}